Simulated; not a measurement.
{"formula": "Cs2TlScF6", "space_group": "Fm-3m", "property": "band gap", "method": {"name": "HSE06, without phonons or spin–orbit coupling, but for the values that name the coupling", "program": "dft", "known_error": "In our tests on ten halides of Tl or Pb, HSE06 without spin–orbit coupling missed the measured gap by 0.3 eV on average, either way."}, "notes": ["HSE06's band edges were sought on its k-mesh, at points where the ground state's bands lie at or near their edges, and where its own levels pointed to a narrower gap. So a place that symmetry doesn't fix is usually taken from those bands, and is only rough.", "The change that spin–orbit coupling makes to the gap is from HSE06 made self-consistent with it.", "In our tests on five halides of Tl or Pb, HSE06's gap with the coupling was 0.4 to 1.0 eV narrower than the measured one.", "Coordinates of k are in the reciprocal axes of the conventional cell."], "values": {"band_gap_eV": 6.29, "gap_type": "indirect", "valence_top_at": "L", "conduction_bottom_at": "near k = (0.49, 0, 0)", "least_direct_gap_eV": 6.6, "least_direct_gap_at": "near k = (0.49, 0, 0)", "band_gap_with_spin_orbit_eV": 5.95, "least_direct_gap_with_spin_orbit_eV": 6.02}, "structure": {"cell": {"a": 9.37}, "sites": [["Cs", "8c", 0.25, 0.25, 0.25], ["Tl", "4a", 0, 0, 0], ["Sc", "4b", 0.5, 0.5, 0.5], ["F", "24e", 0.2846, 0, 0]], "relaxed_in": "r²SCAN", "starting_structure": "a calculated one from the Materials Project"}, "ground_state": {"method": "r²SCAN", "program": "dft", "energy_above_hull_meV_per_atom": 0, "band_gap_eV": 5.57, "band_gap_with_spin_orbit_eV": 5.19, "magnetic_order": "none"}, "run_times": {"this_property": ["HSE06 single point with band energies, 2 runs (10 atoms): 8 s (3×3×3 k-mesh, bands at 4 k-points) and 8 s (16 k-points, bands at 3 k-points) on 16 vCPUs.", "HSE06+SOC single point with band energies (10 atoms, 16 k-points, bands at 3 k-points): 25 s on 16 vCPUs (AMD EPYC).", "Together these used 11 vCPU-minutes."]}}